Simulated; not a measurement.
{"property": "XPS core-level shifts at a defect", "host": "diamond", "formula": "C", "space_group": "Fd-3m", "defect": "Y on a site of C", "symbol": "Y_C(-1)", "charge": -1, "series": ["Core-level shifts of the host's atoms around a guest on a site of C in diamond"], "method": "Every value is calculated by DFT, and not measured, in the plane-wave PAW program VASP 6.6.1. The cell has 216 sites, on a lattice from r²SCAN in our DFT code, with one mean-value k-point, a cutoff of 410 eV and the PAW files C and Y_sv. The start is the lowest state of this charge in an earlier search of many sites, shapes and spins, in r²SCAN and HSE06. Its relaxation is in the meta-GGA r²SCAN, as a closed shell. That state's bonds, charges and core levels are used to choose at most three atoms, within 5.5 Å of the defect. On that structure, r²SCAN, the screened hybrid HSE06 and the GGA PBEsol give each one's binding energy as the difference of two total energies (ΔSCF), without and with a whole core hole. Its electron leaves the cell, the valence electrons relax, and the atoms and the other core electrons are held. The hole has no spin, and there is no spin–orbit coupling. Such an energy holds a constant of the PAW file, so only its shift is given, from a reference in the same supercell. Our own code aligns each cell with the perfect one by its far atoms' core levels, and takes out the potential of a charged defect's images, as Kumagai and Oba's point charges (Phys. Rev. B 89, 195205) in the crystal's calculated static permittivity. The warm-ups start from neutral atoms' density, which in a charged cell draws a harmless warning from VASP's mixer (BRMIX).", "definitions": "A positive shift is to a higher binding energy. It's that between two peaks of one sample, with one Fermi level, in the limit of few defects. A defect that moves the Fermi level also moves all the peaks together, which isn't counted. A charged defect's own potential is counted, with no screening by free carriers or by a nearby defect of the other sign. The initial-state part is from the Kohn–Sham core level in the ground state, and the screening part is the rest, which is negative where the electrons screen the hole better than at the reference. The final state is the one that an SCF with a closed shell reached, and there are no satellites, widths or intensities. Few atoms lie beside a dilute defect, so a shift doesn't show that its peak could be seen. A small v is a vacancy.", "lab_check": "This method missed its lab check, whose mark was a mean miss of 25%. On 36 shifts of a host's atom with one or two known bonds changed, r²SCAN's mean miss was 0.63 eV, or 56% of the measured shifts' mean size (59% in HSE06 and 52% in PBEsol). Of the 34 that were measured at 0.3 eV or more, it gave 33 the right sign and 1 almost no shift, but it gave the smaller shift of Si–H in silicon the wrong sign. All are lines of O, C, Si, Ge or As, so no metal's line was checked, and none was measured at a lone defect in a bulk crystal. They are of the same bond at a surface, at an interface or in a film, where its strain, screening and charge differ. Our shift was too large in 13 of the 14 where our defect was charged (mostly O–H), and too small in 15 of the 22 where it was neutral. On 6 shifts between two forms of a guest, mostly in heavily doped or implanted samples, r²SCAN's mean miss was 2.55 eV (89%), with every sign right. Most of that miss is from two shifts in SiO₂ between forms of opposite charge, which it made about 2.5 times too large.", "known_error": "In our tests in r²SCAN, a cell about twice as large moved 35 shifts at 16 charged defects by a mean 0.02 eV (1.5% of their mean size) and at most 0.08, and 12 shifts at 6 neutral ones by a mean 0.04 eV (6%) and at most 0.15, at a deep defect in silicon. A cutoff of 600 eV with harder PAW files for the light elements moved 20 shifts by a mean 0.01 eV (0.7%). Like atoms' core levels in the perfect cells differ by up to 0.04 eV, and mostly by under 0.01, so a shift of under 0.1 eV means little. Searching 47 defects again, with three times the random moves, found a state that was over 0.1 eV lower at 5 of their 154 stable charges (3%), all in oxides.", "notes": ["A list of an atom's neighbours stops at twelve or fourteen, and may skip mere contacts, so more atoms can lie within its range of lengths.", "Y's own line isn't given, as this defect is the reference for Y's other forms in this crystal.", "With one k-point, atoms that should be alike beside a deep defect in silicon can differ in their places and shifts, and the most shifted of them is the one given. This host has shown the same error."], "lines": [{"line": "C 1s", "atom": "C5", "which": "the C whose bonds the defect changes most, or one of several such, which is on or near a site of its own, 2.0 Å from the nearest part of the defect", "neighbours_in_r²SCAN": "3 C at 1.47 Å and 1 Y at 1.99 Å", "against": "the line of C in the perfect crystal", "shift_eV": {"r²SCAN": -3.75, "HSE06": -3.87, "PBEsol": -3.61}, "agreement_between_methods": "The three methods agree on the sign. They span 0.26 eV, or 7% of their mean size.", "parts_in_r²SCAN_eV": {"initial_state": -3.61, "screening": -0.14}, "alignment_and_images_included_in_r²SCAN_eV": -0.53, "reference_sites_in_r²SCAN": [{"neighbours": "4 C at 1.54 Å"}]}], "structure_in_r²SCAN": {"shape": "One Y lies on a 4-fold site of C, with 12 C at 1.98 to 2.59 Å.", "largest_force_eV_per_Å": 0.02, "triplet_above_the_closed_shell_at_this_structure_and_k_point_eV": 3.41, "nearest_and_most_shifted_atoms": {"columns": "atom, x, y and z (Å from the defect's middle), and initial-state shift (eV; C 1s) from its own site in the perfect crystal, or for one of the defect's own atoms from its reference", "rows": ["Y1 0.000 0.000 0.000 –", "C2 -1.171 -1.126 -1.126 -3.55", "C3 1.127 1.171 -1.125 -3.55", "C4 1.126 -1.126 1.171 -3.55", "C5 -1.149 1.150 1.150 -3.61", "C6 1.814 0.059 -1.813 -0.67", "C7 -0.059 -1.814 -1.813 -0.67", "C8 1.814 -1.813 0.060 -0.67", "C9 0.018 1.853 -1.813 -0.71", "C10 -1.853 -0.017 -1.814 -0.71", "C11 -1.853 -1.814 -0.017 -0.71", "C12 0.018 -1.814 1.853 -0.71", "C13 1.814 1.853 -0.017 -0.72", "C14 1.814 -0.017 1.853 -0.72", "C15 -1.847 1.847 0.055 -0.73", "C16 -1.847 0.054 1.848 -0.73", "C17 -0.054 1.847 1.848 -0.73", "C18 -2.733 0.906 2.734 -0.73"]}, "primitive_cell_Å": ["0.0000 1.7799 -1.7799", "-1.7799 -1.7799 0.0000", "0.0000 1.7799 1.7799"], "supercell_matrix": [[-3, 0, 3], [-3, 0, -3], [-3, -6, -3]], "nearest_image_Å": 10.7}, "run_times": ["r²SCAN relaxation in VASP, with core levels and a triplet's single point (216 atoms): 488 s on 16 vCPUs (AMD EPYC).", "r²SCAN relaxation of the perfect cell in VASP, with core levels and Bader charges (216 atoms): 156 s on 16 vCPUs (AMD EPYC).", "r²SCAN single point in VASP, and its Bader charges in critic2 (216 atoms): 141 s on 16 vCPUs (AMD EPYC).", "r²SCAN single points without a core hole and with each, in VASP, from a semilocal warm-up, 2 runs (216 atoms): 201 to 259 s each on 16 vCPUs (AMD EPYC).", "HSE06 single point without a core hole, in VASP, from a semilocal warm-up, 2 runs (216 atoms): 385 to 387 s each on 16 vCPUs (AMD EPYC, Intel Xeon).", "HSE06 single point with a core hole, in VASP, from a semilocal warm-up, 2 runs (216 atoms): 319 to 492 s each on 16 vCPUs (AMD EPYC, Intel Xeon).", "PBEsol single points without a core hole and with each, in VASP, from a semilocal warm-up, 2 runs (216 atoms): 84 to 156 s each on 16 vCPUs (AMD EPYC).", "PBEsol single point without a core hole, in VASP, from a semilocal warm-up (216 atoms): 80 s on 16 vCPUs (AMD EPYC)."]}